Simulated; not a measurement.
{"title": "Ligand's removal by a reducing agent's fragment, on bare Mo(110): first SiH₃Cl dissociates at its bond to Cl; and in this step the two parts join again and leave", "sort": "ligand's removal by a reducing agent's fragment", "process": "Steps of this sort occur in the reducing step of a metal's deposition. These molecules and this surface are one of many combinations that were calculated for comparison, and need not be a working process.", "equation": "Cl* + SiH₃* → SiH₃Cl", "notation": "A star marks what is bound to the surface.", "surface": "bare Mo(110), carrying the product of SiH₃Cl → SiH₃* + Cl*. Its Si atom is bonded to three Mo of the face's own", "molecules": ["SiH₃Cl, chlorosilane"], "series": [{"series": "on several surfaces: first SiH₃Cl dissociates at its bond to Cl; and in this step the two parts join again and leave", "what_changes": "the surface", "here": "bare Mo(110)"}, {"series": "on bare Mo(110): first a precursor of Si dissociates at its bond to Cl; and in this step the two parts join again and leave", "what_changes": "the rest of the precursor", "here": "SiH₃Cl"}], "method": {"slab": "The slab was cut from the bulk crystal, with 4 atomic layers. The lowest 2 are held at the bulk's places. The cell has r²SCAN+rVV10's own lattice constants. For this record DFT relaxed all but the 32 held atoms of the slab's 69 (Mo₆₄SiH₃Cl), in a periodic cell of 10.89 by 10.89 Å at 109° (1.12 nm²) that is 22.5 Å high.", "dft": "Plane-wave PAW DFT in our DFT code, with a cutoff of 510 eV (around which the plane waves fade out), a 3×3 mesh of k-points centred on Γ, Gaussian smearing of 0.2 eV and a dipole correction. Each gas is one molecule in a box, at the same cutoff. Structures were converged on r²SCAN+rVV10's own forces, to 0.03 eV/Å unless a doubt says otherwise, by our optimiser, in which a learned potential only chooses the next point. Each energy is then a single point with a search for lower electronic states, magnetic ones included. The values in rev-vdW-DF2 and RPBE are such single points on r²SCAN+rVV10's structures, and not those methods' own minima or saddles. RPBE has no dispersion term, so can put a state that dispersion binds, as it does a large adsorbed molecule, far too high. The values on a finer k-mesh are single points on the same structures. VASP 6.6.1 repeated r²SCAN+rVV10's single points, with its own PAW datasets and a cutoff of 600 eV.", "search": "Paths were searched with the potential PET-MAD (PET-MAD-S 1.6, learned from r²SCAN without spin), with D3(BJ) added. From 1 choice of reacting atoms it relaxed 240 poses with the bonds half made, tried to climb from 1 of them to saddles, and drove the bonds from 78 other starts, and found 0 paths. A second learned potential made 64 further searches for saddles. A path, or another reaction altogether, may exist.", "zero_point_terms": "They are harmonic, from the vibrations of 11 atoms at and around the reacting bonds, with all the others held. Each is for r²SCAN+rVV10's own states, and needn't suit a method whose value is between others."}, "known_errors": ["This sort of step hasn't been checked against measurements. Where 17 of our saddles' energies from the gas were set against experiments, mostly for small molecules on silicon and metals, r²SCAN+rVV10 was off by 0.38 eV on average (70% of their mean size), and too low in 16. On the same structures the error was 0.30 eV (55%) in rev-vdW-DF2, 0.28 eV (51%) in RPBE.", "In 97 random steps of this kind, searched with one potential, a second search with twice the tries found a path more than 0.1 eV lower, or one with no barrier, in 16, where barriers averaged 0.9 eV. Three slower ones hadn't ended, and neither search can find a mechanism that wasn't among its routes.", "On our structures, mostly of non-metals, VASP's single points repeated 133 of r²SCAN+rVV10's barriers to 0.008 eV on average (1% of their mean size), and 159 reaction energies to 0.012 eV (1%). A finer k-mesh moved such values by under 0.01 eV on average (under 1%), and by 0.17 eV at most.", "Energies are electronic ones, extrapolated to no smearing, with no zero-point, thermal or entropy terms and no spin–orbit coupling. They hold for this slab and coverage, and the slab's size wasn't varied for this case."], "reacting_bonds": {"where_the_product's_search_began": "from neighbouring sites", "bonds_to_form": ["Si65–Cl69"], "bonds_free_to_break_or_stay": ["Si65–Mo49", "Si65–Mo50", "Si65–Mo61", "Cl69–Mo52", "Cl69–Mo63", "Cl69–Mo64", "H66–Mo50", "H67–Mo61"]}, "outcome": "No path for this step was found, so the barrier is unknown. One search ended thus: “The search with the potential found no path.” The product is the lowest that a separate search with the potential found, relaxed by DFT.", "values": [{"quantity": "barrier", "definition": "No path was found.", "eV": null}, {"quantity": "reaction energy", "definition": "The energy of the products apart less that of the surface before the step. It's negative where the step releases energy.", "eV": {"r²SCAN+rVV10": 3.93, "rev-vdW-DF2": 3.53, "RPBE": 2.57, "r²SCAN+rVV10 on a finer k-mesh": 3.95, "r²SCAN+rVV10 in VASP": 3.92}, "agreement": "The slab's 2 methods with dispersion agree on the sign, and span 0.40 eV, or 10% of r²SCAN+rVV10's value. RPBE, without dispersion, has the same sign as r²SCAN+rVV10.", "zero_point_term_to_add_eV": {"r²SCAN+rVV10": 0.06}}], "states": {"about": "All of these are r²SCAN+rVV10's, unless a key names another method. An atom's number is its place in the cell, and a bonded neighbour is any atom within about 1.3 times the sum of the covalent radii, which at a saddle can be a mere contact. Energies count from the surface before the step, with any arriving gas far away. Stiff vibrations are the harmonic ones above 1300 cm⁻¹, of the atoms around the reacting bonds alone. Where a molecule has no bound empty level, its LUMO is a state of its box. A d band's centre is taken from 10 eV below the Fermi level to 5 eV above. The dipole is the whole cell's, and is positive where its positive end is on top.", "in_order": [{"state": "the surface before the step", "is": "a minimum", "energy_eV": 0.0, "lengths_Å": {"Si65–Cl69": 4.54, "Si65–Mo49": 2.59, "Si65–Mo50": 2.51, "Si65–Mo61": 2.51, "Cl69–Mo52": 2.56, "Cl69–Mo63": 2.57, "Cl69–Mo64": 2.5, "H66–Mo50": 1.84, "H67–Mo61": 1.84}, "stiff_vibrations_per_cm": [1514, 1528, 2194], "bonded_neighbours_Å": {"Mo49": "Si65 2.59, 10 Mo at 2.67 to 3.18", "Mo50": "H66 1.84, Si65 2.51, 10 Mo at 2.67 to 3.16", "Mo52": "Cl69 2.56, 10 Mo at 2.68 to 3.15", "Mo61": "H67 1.84, Si65 2.51, 10 Mo at 2.67 to 3.16", "Mo63": "Cl69 2.57, 10 Mo at 2.63 to 3.15", "Mo64": "Cl69 2.50, 10 Mo at 2.65 to 3.18", "Si65": "H68 1.49, H67 1.71, H66 1.71, Mo50 2.51, Mo61 2.51, Mo49 2.59", "H66": "Si65 1.71, Mo50 1.84", "H67": "Si65 1.71, Mo61 1.84", "Cl69": "Mo64 2.50, Mo52 2.56, Mo63 2.57"}, "bader_charges_e": {"Mo49": 0.11, "Mo50": 0.14, "Mo52": 0.1, "Mo61": 0.15, "Mo63": 0.11, "Mo64": 0.17, "Si65": 1.22, "H66": -0.58, "H67": -0.59, "Cl69": -0.65}, "work_function_eV": 4.55, "d_band_centres_from_the_fermi_level_eV": {"Mo49": -0.41, "Mo50": -0.59, "Mo52": -0.43, "Mo61": -0.59, "Mo63": -0.43, "Mo64": -0.43}, "dipole_e_Å": 0.17}, {"state": "the surface after the step", "is": "a minimum", "bonded_neighbours_Å": {"Mo49": "10 Mo at 2.65 to 3.15", "Mo50": "10 Mo at 2.65 to 3.15", "Mo52": "10 Mo at 2.65 to 3.14", "Mo61": "10 Mo at 2.65 to 3.15", "Mo63": "10 Mo at 2.65 to 3.15", "Mo64": "10 Mo at 2.65 to 3.15"}, "bader_charges_e": {"Mo49": -0.07, "Mo50": -0.07, "Mo52": -0.07, "Mo61": -0.07, "Mo63": -0.07, "Mo64": -0.07}, "work_function_eV": 4.74, "dipole_e_Å": 0.08}, {"state": "the leaving gas", "is": "a molecule of SiH₃Cl", "lengths_Å": {"Si65–Cl69": 2.05}, "stiff_vibrations_per_cm": [2246, 2256, 2257], "bonded_neighbours_Å": {"Si65": "H66 1.48, H68 1.48, H67 1.48, Cl69 2.05", "H66": "Si65 1.48", "H67": "Si65 1.48", "Cl69": "Si65 2.05"}, "bader_charges_e": {"Si65": 2.84, "H66": -0.68, "H67": -0.68, "Cl69": -0.79}, "homo_lumo_gap_eV": {"r²SCAN+rVV10": 7.31}}]}, "structures": {"about": "Positions in Å of the reacting groups and the atoms that hold them, with the vacuum along +z. The slab is periodic in its plane, so two bonded atoms may be printed a cell apart. The minima and saddles are r²SCAN+rVV10's.", "the surface before the step": "Mo49 3.69 5.12 12.64; Mo50 2.72 7.71 12.63; Mo52 4.56 2.56 12.63; Mo61 0.90 5.13 12.63; Mo63 2.75 -0.02 12.62; Mo64 1.75 2.60 12.61; Si65 2.22 6.13 14.52; H66 2.36 7.84 14.43; H67 0.64 5.48 14.42; H68 2.22 6.12 16.00; Cl69 3.08 1.68 14.53", "the surface after the step": "Mo49 3.63 5.13 12.59; Mo50 2.72 7.70 12.59; Mo52 4.54 2.57 12.59; Mo61 0.91 5.13 12.59; Mo63 2.73 0.00 12.59; Mo64 1.81 2.57 12.58"}, "run_times": ["search for the lowest product with the learned potential PET-MAD and D3(BJ), 2 runs (69 atoms): 165 to 175 s each on 16 vCPUs (AMD EPYC, Intel Xeon).", "first guesses at the step's saddles with the learned potential PET-MAD and D3(BJ), 3 runs (69 atoms): 206 to 372 s each on 16 vCPUs (AMD EPYC).", "relaxations with a learned potential, and not DFT, 2 runs (64 to 69 atoms): 9 to 32 s each on one shared H100.", "checks of the proposed structures with the learned potential PET-MAD and D3(BJ), 2 runs (69 atoms): 13 to 50 s each on 8 vCPUs (AMD EPYC, Intel Xeon).", "r²SCAN+rVV10 relaxation in our DFT code, with the learned potential PET-MAD choosing the steps, 8 runs (64 to 69 atoms): 86 to 432 s each on 16 vCPUs (AMD EPYC, AMD EPYC 9755, Intel Xeon).", "r²SCAN+rVV10 single point in our DFT code, with a search for lower electronic states, 8 runs (64 to 69 atoms): 452 to 1,195 s each on 16 vCPUs (AMD EPYC, AMD EPYC 9755).", "r²SCAN+rVV10 relaxation of a molecule in our DFT code, with the learned potential PET-MAD choosing the steps, 2 runs (5 atoms): 15 to 29 s each on 8 vCPUs (AMD EPYC, AMD EPYC 9755).", "r²SCAN+rVV10 single point of a molecule in our DFT code, with a search for lower electronic states, 3 runs (5 atoms): 16 to 47 s each on 8 vCPUs (AMD EPYC, AMD EPYC 9755).", "search for the step's paths with the learned potential PET-MAD and D3(BJ), 2 runs (69 atoms): 2,895 to 5,033 s each on 16 vCPUs (AMD EPYC).", "searches for saddles and their ends with a learned potential, and not DFT, 2 runs (69 atoms): 191 to 194 s each on one shared H100.", "rev-vdW-DF2 single point of a molecule in our DFT code, with a search for lower electronic states (5 atoms): 21 s on 8 vCPUs (AMD EPYC 9755).", "RPBE single point of a molecule in our DFT code, with a search for lower electronic states (5 atoms): 12 s on 8 vCPUs (AMD EPYC 9755).", "rev-vdW-DF2 single point in our DFT code, with a search for lower electronic states, 2 runs (64 to 69 atoms): 237 to 523 s each on 16 vCPUs (AMD EPYC, Intel Xeon).", "RPBE single point in our DFT code, with a search for lower electronic states, 2 runs (64 to 69 atoms): 278 to 279 s each on 16 vCPUs (AMD EPYC).", "r²SCAN+rVV10 single point in our DFT code, with a search for lower electronic states, 2 runs (64 to 69 atoms): 687 to 1,224 s each on 32 vCPUs (AMD EPYC 9755, Intel Xeon).", "r²SCAN+rVV10 force constants by finite differences in our DFT code, 2 runs (64 to 69 atoms): 734 to 2,817 s each on 16 vCPUs (AMD EPYC, Intel Xeon).", "r²SCAN+rVV10 force constants by finite differences in our DFT code (5 atoms): 142 s on 8 vCPUs (AMD EPYC 9755)."]}